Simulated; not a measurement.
{"formula": "Sc11Mg9Zn4", "space_group": "Cmmm", "property": "plasma frequency and Fermi velocity", "method": {"name": "r²SCAN", "program": "The DFT code and BoltzTraP2 26.3.1", "known_error": "In our tests on 28 metals, its plasma frequencies missed the measured ones by 13% in the median and were mostly too high, most of all in the magnets Fe and FeSn, at 1.7 and 2.6 times the measured."}, "notes": ["BoltzTraP2 interpolated the bands from 3586 irreducible k-points. The sums over the Fermi surface are at 300 K, without spin–orbit coupling. The plasma frequency is Drude's, unscreened. All electrons are taken to have one mean free path λ, which isn't calculated. Correlations that make electrons heavier are left out.", "These are the figures of the magnetic order that is given, and can change much with that order."], "caution": "The crystal's structure or ground state is in some doubt; see the notes after the results.", "values": {"plasma_frequency_eV": 2.47, "rms_fermi_velocity_1e5_m_per_s": 2.51, "resistivity_times_mean_free_path_1e-16_ohm_m2": 22.3, "lowest_plasma_frequency_eV": 1.96, "highest_plasma_frequency_eV": 3.19, "resistivity_times_mean_free_path_along_best_axis_1e-16_ohm_m2": 14.1, "resistivity_times_mean_free_path_along_worst_axis_1e-16_ohm_m2": 33.4, "spin_polarisation_of_current_percent": -1}, "structure": {"cell": {"a": 14.075, "b": 21.165, "c": 3.51}, "sites": [["Sc", "2a", 0, 0, 0], ["Sc", "4g", 0.2953, 0, 0], ["Sc", "4i", 0, 0.1577, 0], ["Sc", "4i", 0, 0.3634, 0], ["Sc", "8p", 0.2449, 0.1702, 0], ["Mg", "2c", 0.5, 0, 0.5], ["Mg", "8q", 0.1106, 0.2575, 0.5], ["Mg", "8q", 0.1401, 0.0746, 0.5], ["Zn", "8q", 0.1456, 0.4026, 0.5]], "relaxed_in": "r²SCAN", "starting_structure": "a calculated one from the Alexandria database"}, "ground_state": {"method": "r²SCAN", "program": "dft", "energy_above_hull_meV_per_atom": 19, "magnetic_order": "ferromagnetic", "kind_of_order_is_decided_in_this_method": false}, "notes_on_the_results": {"notes": ["The plasma frequency is 3.19 eV along c, 2.06 along a and 1.96 along b, with a root mean square of 2.47.", "The resistivity times λ is 14.1 × 10⁻¹⁶ Ω m² along c, 30.0 along a and 33.4 along b, with a harmonic mean of 22.3.", "The mean plasma frequency is 1.74 eV for the majority spin and 1.76 eV for the minority spin, which add in squares. In these sums the two spins have 0.37 and 0.44 states per eV and atom, with root-mean-square velocities of 2.62 and 2.41 × 10⁵ m/s. With one relaxation time, the current's spin polarisation is 1%, in favour of the minority spin.", "The remaining notes are on the crystal's structure and ground state.", "The magnetic order is undecided, since the lowest states are too close to rank with confidence. DFT often gives a metal weak moments that the real one lacks, so this one's may not be real."]}, "run_times": {"this_property": ["r²SCAN single point with band energies, 19 runs (24 atoms, 192 k-points, spin-polarised): from 2.3 min (bands at 512 k-points) to 10 min (bands at 320 k-points) on 16 vCPUs, summing to 99 min.", "BoltzTraP2, band interpolation and Boltzmann transport, 5 runs (24 atoms): from 5 s (33 bands, 36 irreducible k-points) to 17 s (34 bands, 1,323 irreducible k-points) on 4 vCPUs (Intel Xeon), summing to 42 s.", "BoltzTraP2, band interpolation and Boltzmann transport (24 atoms, 34 bands, 3,586 irreducible k-points): 66 s on 32 vCPUs (AMD EPYC).", "Together these used 27 vCPU-hours."]}}